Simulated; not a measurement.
{"series": "Hf0.5Zr0.5O2 with 2 Ge on cation sites and n uncompensated anion vacancies, in a cell of 32 formula units, stress-free", "what_changes": "the number n", "about": "These values are gathered from the members' own records, and the series may have further members that aren't given here. A pair of members is compared in the methods that have both. The methods disagree on it if two put it in opposite orders, each by more than any stated margin, and it's otherwise too close to tell if one is within that margin. Signs are counted likewise. A percentage is null where the mean size is within the margin. Agreement between methods doesn't show that they're right.", "quantities": [{"quantity": "the monoclinic (P2₁/c) phase's energy over the polar phase's, in meV per formula unit", "methods_and_checks": ["DFT, from structures that the learned potential PET-MAD proposed. Each semilocal functional has its own relaxations, and any other method is a single point on those of r²SCAN+rVV10. The nearest checks against measurements follow, for r²SCAN+rVV10. The tetragonal phase's energy over the monoclinic's at 0 K, against the heats of that change in hot HfO2 and ZrO2: 28% too high on 2 values (mark 30%); the change is 98% off. This missed our marks. Whether the dopants with which one lab found a high remanent polarisation (Y, La, Sr, Ba, Nd, Sm and Er) favour polar over monoclinic HfO2, at 6.25%, more than those with a low one (Al, Ga, In, Mg, Co and Ni): 42 of 42 pairs go the right way. This met our marks. The order within either group wasn't tested. Which way HfO2's phases move with more Y, Sr, Ba, Mg or Ce, against experiment: 5 of 6 go the right way. This met our marks. The wrong one is Mg's."], "members": [{"member": "n = 0 (Hf15Zr15Ge2O64)", "r²SCAN+rVV10": -33.6, "r²SCAN": -48.3, "PBEsol": -50.5, "LDA": -40.2, "HSE06": -60.1}, {"member": "n = 1 (Hf15Zr15Ge2O63)", "r²SCAN+rVV10": -31.7, "r²SCAN": -47.3, "PBEsol": -49.3, "LDA": -38.1, "HSE06": -58.7}, {"member": "n = 2 (Hf15Zr15Ge2O62)", "r²SCAN+rVV10": -16.7, "r²SCAN": -31.6, "PBEsol": -33.1, "LDA": -24.8, "HSE06": -43.9}], "agreement": {"margin": 2.0, "all methods": {"on_each_member's_sign": {"agree": 3, "disagree": 0}, "on_each_pair's_order": {"agree": 2, "disagree": 0, "too_close_to_tell": 1}}, "r²SCAN against r²SCAN+rVV10": {"on_each_member's_sign": {"agree": 3, "disagree": 0}, "on_each_pair's_order": {"agree": 2, "disagree": 0, "too_close_to_tell": 1}, "mean_difference": -15.1, "mean_absolute_difference_as_percent_of_the_mean_size": 55.1, "mean_absolute_difference_in_changes_between_members_as_percent_of_their_mean_size": 5.3}, "PBEsol against r²SCAN+rVV10": {"on_each_member's_sign": {"agree": 3, "disagree": 0}, "on_each_pair's_order": {"agree": 2, "disagree": 0, "too_close_to_tell": 1}, "mean_difference": -17.0, "mean_absolute_difference_as_percent_of_the_mean_size": 62.1, "mean_absolute_difference_in_changes_between_members_as_percent_of_their_mean_size": 7.1}, "LDA against r²SCAN+rVV10": {"on_each_member's_sign": {"agree": 3, "disagree": 0}, "on_each_pair's_order": {"agree": 2, "disagree": 0, "too_close_to_tell": 1}, "mean_difference": -7.03, "mean_absolute_difference_as_percent_of_the_mean_size": 25.7, "mean_absolute_difference_in_changes_between_members_as_percent_of_their_mean_size": 10.1}, "HSE06 against r²SCAN+rVV10": {"on_each_member's_sign": {"agree": 3, "disagree": 0}, "on_each_pair's_order": {"agree": 2, "disagree": 0, "too_close_to_tell": 1}, "mean_difference": -26.9, "mean_absolute_difference_as_percent_of_the_mean_size": 98.4, "mean_absolute_difference_in_changes_between_members_as_percent_of_their_mean_size": 4.1}}}, {"quantity": "the tetragonal (P4₂/nmc) phase's energy over the polar phase's, in meV per formula unit", "methods_and_checks": ["DFT, from structures that the learned potential PET-MAD proposed. Each semilocal functional has its own relaxations, and any other method is a single point on those of r²SCAN+rVV10. The nearest checks against measurements follow, for r²SCAN+rVV10. The tetragonal phase's energy over the monoclinic's at 0 K, against the heats of that change in hot HfO2 and ZrO2: 28% too high on 2 values (mark 30%); the change is 98% off. This missed our marks. Whether the dopants with which one lab found a high remanent polarisation (Y, La, Sr, Ba, Nd, Sm and Er) favour polar over monoclinic HfO2, at 6.25%, more than those with a low one (Al, Ga, In, Mg, Co and Ni): 42 of 42 pairs go the right way. This met our marks. The order within either group wasn't tested. Which way HfO2's phases move with more Y, Sr, Ba, Mg or Ce, against experiment: 5 of 6 go the right way. This met our marks. The wrong one is Mg's."], "members": [{"member": "n = 0 (Hf15Zr15Ge2O64)", "r²SCAN+rVV10": 2.6, "r²SCAN": 5.5, "PBEsol": 5.3, "LDA": -6.4, "HSE06": 2.7}, {"member": "n = 1 (Hf15Zr15Ge2O63)", "note": "Its own record lists a doubt. The cell that is listed as tetragonal is so only on average. It has distorted with the cell's own period, and only 69% of the Hf and Zr that could have eight bonds keep them. An undistorted tetragonal phase would lie higher.", "r²SCAN+rVV10": 1.8, "r²SCAN": 4.3, "PBEsol": 5.4, "LDA": -4.7, "HSE06": 2.6}, {"member": "n = 2 (Hf15Zr15Ge2O62)", "note": "Its own record lists a doubt. Of the Hf and Zr that could have eight bonds in the tetragonal cell, fewer keep them in r²SCAN (49%) than in r²SCAN+rVV10 (80%). So that cell has distorted there, and part of the difference between the functionals is one of structure.", "r²SCAN+rVV10": 6.4, "PBEsol": 9.5, "LDA": -4.6, "HSE06": 10.4}]}, {"quantity": "the polar phase's gap, in eV", "methods_and_checks": ["DFT, from structures that the learned potential PET-MAD proposed. Each semilocal functional has its own relaxations, and any other method is a single point on those of r²SCAN+rVV10. The gap counts a defect's level. The nearest checks against measurements follow. The HSE06 gap, against a film of Hf0.5Zr0.5O2: 6% too high on 1 value (mark 10%). This met our marks."], "members": [{"member": "n = 0 (Hf15Zr15Ge2O64)", "r²SCAN+rVV10": 4.4, "r²SCAN": 4.43, "PBEsol": 3.73, "LDA": 3.73, "HSE06": 5.55}, {"member": "n = 1 (Hf15Zr15Ge2O63)", "r²SCAN+rVV10": 3.01, "r²SCAN": 3.05, "PBEsol": 2.51, "LDA": 2.46, "HSE06": 3.77}, {"member": "n = 2 (Hf15Zr15Ge2O62)", "r²SCAN+rVV10": 2.94, "r²SCAN": 3.06, "PBEsol": 2.61, "LDA": 2.41, "HSE06": 3.68}], "agreement": {"margin": 0.03, "all methods": {"on_each_member's_sign": {"agree": 3, "disagree": 0}, "on_each_pair's_order": {"agree": 2, "disagree": 1}}, "r²SCAN against r²SCAN+rVV10": {"on_each_member's_sign": {"agree": 3, "disagree": 0}, "on_each_pair's_order": {"agree": 2, "disagree": 0, "too_close_to_tell": 1}, "mean_difference": 0.0633, "mean_absolute_difference_as_percent_of_the_mean_size": 1.8, "mean_absolute_difference_in_changes_between_members_as_percent_of_their_mean_size": 6.2}, "PBEsol against r²SCAN+rVV10": {"on_each_member's_sign": {"agree": 3, "disagree": 0}, "on_each_pair's_order": {"agree": 2, "disagree": 1}, "mean_difference": -0.5, "mean_absolute_difference_as_percent_of_the_mean_size": 14.5, "mean_absolute_difference_in_changes_between_members_as_percent_of_their_mean_size": 23.3}, "LDA against r²SCAN+rVV10": {"on_each_member's_sign": {"agree": 3, "disagree": 0}, "on_each_pair's_order": {"agree": 3, "disagree": 0}, "mean_difference": -0.583, "mean_absolute_difference_as_percent_of_the_mean_size": 16.9, "mean_absolute_difference_in_changes_between_members_as_percent_of_their_mean_size": 9.6}, "HSE06 against r²SCAN+rVV10": {"on_each_member's_sign": {"agree": 3, "disagree": 0}, "on_each_pair's_order": {"agree": 3, "disagree": 0}, "mean_difference": 0.883, "mean_absolute_difference_as_percent_of_the_mean_size": 25.6, "mean_absolute_difference_in_changes_between_members_as_percent_of_their_mean_size": 28.1}}}, {"quantity": "the barrier to uniform reversal by the tetragonal structure, in meV per formula unit", "methods_and_checks": ["DFT, from structures that the learned potential PET-MAD proposed. Each semilocal functional has its own relaxations, and any other method is a single point on those of r²SCAN+rVV10. A barrier is its top over the starting state, so it leaves out the larger climb from any lower structure on the way. Barriers have no measured values. The nearest checks against measurements follow, for r²SCAN+rVV10. The steepest slope of a uniform reversal's energy against its polarisation, on the route where it's least, against the coercive fields along c of (111) HfO2 films with Ce, Y or Zr: 7.7 times as large on 5 values (mark 50%). This missed our marks. Films switch by nuclei and moving walls."], "members": [{"member": "n = 0 (Hf15Zr15Ge2O64)", "r²SCAN+rVV10": 29.9, "r²SCAN": 27.7, "PBEsol": 30.7, "LDA": 32.1, "HSE06": 24.7}, {"member": "n = 1 (Hf15Zr15Ge2O63)", "note": "Its own record lists a doubt. The free path reaches the same state as the route by the tetragonal structure over a lower top whose rows are also in step, so that band's barrier may be only an upper bound. The rest of the free path needn't be uniform, though.", "r²SCAN": 35.5, "PBEsol": 39.2, "LDA": 39.8, "HSE06": 34.1}, {"member": "n = 2 (Hf15Zr15Ge2O62)", "note": "No value, as the reversed state relaxed to a structure nearer to the tetragonal phase."}]}, {"quantity": "the barrier to uniform reversal across the cation planes, in meV per formula unit", "methods_and_checks": ["DFT, from structures that the learned potential PET-MAD proposed. Each semilocal functional has its own relaxations, and any other method is a single point on those of r²SCAN+rVV10. A barrier is its top over the starting state, so it leaves out the larger climb from any lower structure on the way. Barriers have no measured values. The nearest checks against measurements follow, for r²SCAN+rVV10. The steepest slope of a uniform reversal's energy against its polarisation, on the route where it's least, against the coercive fields along c of (111) HfO2 films with Ce, Y or Zr: 7.7 times as large on 5 values (mark 50%). This missed our marks. Films switch by nuclei and moving walls."], "members": [{"member": "n = 0 (Hf15Zr15Ge2O64)", "r²SCAN+rVV10": 158.5, "r²SCAN": 176.3, "PBEsol": 157.6, "LDA": 149.8, "HSE06": 196.4}, {"member": "n = 1 (Hf15Zr15Ge2O63)", "r²SCAN+rVV10": 146.2, "r²SCAN": 158.4, "PBEsol": 145.6, "LDA": 141.2, "HSE06": 176.3}, {"member": "n = 2 (Hf15Zr15Ge2O62)", "r²SCAN+rVV10": 142.5, "r²SCAN": 152.9, "PBEsol": 140.8, "LDA": 135.4, "HSE06": 168.4}], "agreement": {"margin": 2.0, "all methods": {"on_each_member's_sign": {"agree": 3, "disagree": 0}, "on_each_pair's_order": {"agree": 3, "disagree": 0}}, "r²SCAN against r²SCAN+rVV10": {"on_each_member's_sign": {"agree": 3, "disagree": 0}, "on_each_pair's_order": {"agree": 3, "disagree": 0}, "mean_difference": 13.5, "mean_absolute_difference_as_percent_of_the_mean_size": 9.0, "mean_absolute_difference_in_changes_between_members_as_percent_of_their_mean_size": 46.3}, "PBEsol against r²SCAN+rVV10": {"on_each_member's_sign": {"agree": 3, "disagree": 0}, "on_each_pair's_order": {"agree": 3, "disagree": 0}, "mean_difference": -1.07, "mean_absolute_difference_as_percent_of_the_mean_size": 0.7, "mean_absolute_difference_in_changes_between_members_as_percent_of_their_mean_size": 6.9}, "LDA against r²SCAN+rVV10": {"on_each_member's_sign": {"agree": 3, "disagree": 0}, "on_each_pair's_order": {"agree": 3, "disagree": 0}, "mean_difference": -6.93, "mean_absolute_difference_as_percent_of_the_mean_size": 4.7, "mean_absolute_difference_in_changes_between_members_as_percent_of_their_mean_size": 23.1}, "HSE06 against r²SCAN+rVV10": {"on_each_member's_sign": {"agree": 3, "disagree": 0}, "on_each_pair's_order": {"agree": 3, "disagree": 0}, "mean_difference": 31.3, "mean_absolute_difference_as_percent_of_the_mean_size": 21.0, "mean_absolute_difference_in_changes_between_members_as_percent_of_their_mean_size": 75.0}}}, {"quantity": "the barrier on the lowest free path found, in meV per formula unit", "methods_and_checks": ["DFT, from structures that the learned potential PET-MAD proposed. Each semilocal functional has its own relaxations, and any other method is a single point on those of r²SCAN+rVV10. A barrier is its top over the starting state, so it leaves out the larger climb from any lower structure on the way. On a free path the rows of atoms needn't reverse in step, so its barrier depends on the cell's size. The main method is r²SCAN+rVV10. The other methods have only the saddle that is highest in the main one. Barriers have no measured values. The nearest checks against measurements follow, for r²SCAN+rVV10. The steepest slope of a uniform reversal's energy against its polarisation, on the route where it's least, against the coercive fields along c of (111) HfO2 films with Ce, Y or Zr: 7.7 times as large on 5 values (mark 50%). This missed our marks. Films switch by nuclei and moving walls."], "members": [{"member": "n = 0 (Hf15Zr15Ge2O64)", "note": "Its own record lists a doubt. r²SCAN+rVV10 found no saddle near the free path's top, which was only relaxed across PET-MAD's path, and wasn't relaxed in other functionals. The free path's top lies at 0.85 eV a cell in PET-MAD and 0.50 in r²SCAN+rVV10, where an atom has moved 0.74 Å from the path. So the search is a poor guide here, and it wasn't tested that this saddle still joins the two states.", "r²SCAN+rVV10": 15.5, "HSE06": 12.7}, {"member": "n = 1 (Hf15Zr15Ge2O63)", "note": "Its rows are in step at its top.", "r²SCAN+rVV10": 31.1, "r²SCAN": 28.6, "PBEsol": 32.1, "LDA": 32.5, "HSE06": 26.8}, {"member": "n = 2 (Hf15Zr15Ge2O62)", "note": "Not every route had a reversed state to search towards. Its own record lists a doubt. In LDA no saddle was found near the free path's top, so it has no value there.", "r²SCAN+rVV10": 41.6, "r²SCAN": 47.2, "PBEsol": 41.4, "HSE06": 52.9}], "agreement": {"margin": 2.0, "all methods": {"on_each_member's_sign": {"agree": 3, "disagree": 0}, "on_each_pair's_order": {"agree": 3, "disagree": 0}}, "HSE06 against r²SCAN+rVV10": {"on_each_member's_sign": {"agree": 3, "disagree": 0}, "on_each_pair's_order": {"agree": 3, "disagree": 0}, "mean_difference": 1.4, "mean_absolute_difference_as_percent_of_the_mean_size": 20.9, "mean_absolute_difference_in_changes_between_members_as_percent_of_their_mean_size": 59.8}, "r²SCAN against r²SCAN+rVV10": {"on_each_member's_sign": {"agree": 2, "disagree": 0}, "on_each_pair's_order": {"agree": 1, "disagree": 0}, "mean_difference": 1.55, "mean_absolute_difference_as_percent_of_the_mean_size": 11.1, "mean_absolute_difference_in_changes_between_members_as_percent_of_their_mean_size": 77.1}, "PBEsol against r²SCAN+rVV10": {"on_each_member's_sign": {"agree": 2, "disagree": 0}, "on_each_pair's_order": {"agree": 1, "disagree": 0}, "mean_difference": 0.4, "mean_absolute_difference_as_percent_of_the_mean_size": 1.7, "mean_absolute_difference_in_changes_between_members_as_percent_of_their_mean_size": 11.4}}}, {"quantity": "the polarisation that reverses by the tetragonal structure, in μC/cm²", "methods_and_checks": ["DFT, from structures that the learned potential PET-MAD proposed. Each semilocal functional has its own relaxations, and any other method is a single point on those of r²SCAN+rVV10. The nearest checks against measurements follow, for r²SCAN+rVV10. The polarisation by the tetragonal route, against spontaneous ones inferred from Y-doped HfO2 films: 12% off on 3 values (mark 20%). This met our marks. That polarisation, against √3 times the remanent one of (111) HfO2 films with Ce, Y or Zr: 2.1 times as large on 5 values (mark 20%); the changes are 46% off; 2 of 2 go the right way. This missed our marks. A remanent value counts only the part of a film that is polar and switches."], "members": [{"member": "n = 0 (Hf15Zr15Ge2O64)", "r²SCAN+rVV10": 44.9, "r²SCAN": 42.0, "PBEsol": 46.1, "LDA": 49.1}, {"member": "n = 1 (Hf15Zr15Ge2O63)", "r²SCAN+rVV10": 43.8, "r²SCAN": 41.2, "PBEsol": 45.3, "LDA": 47.9}, {"member": "n = 2 (Hf15Zr15Ge2O62)", "note": "No value, as the reversed state relaxed to a structure nearer to the tetragonal phase."}], "agreement": {"margin": 0.3, "all methods": {"on_each_member's_sign": {"agree": 2, "disagree": 0}, "on_each_pair's_order": {"agree": 1, "disagree": 0}}, "r²SCAN against r²SCAN+rVV10": {"on_each_member's_sign": {"agree": 2, "disagree": 0}, "on_each_pair's_order": {"agree": 1, "disagree": 0}, "mean_difference": -2.75, "mean_absolute_difference_as_percent_of_the_mean_size": 6.2, "mean_absolute_difference_in_changes_between_members_as_percent_of_their_mean_size": 27.3}, "PBEsol against r²SCAN+rVV10": {"on_each_member's_sign": {"agree": 2, "disagree": 0}, "on_each_pair's_order": {"agree": 1, "disagree": 0}, "mean_difference": 1.35, "mean_absolute_difference_as_percent_of_the_mean_size": 3.0, "mean_absolute_difference_in_changes_between_members_as_percent_of_their_mean_size": 27.3}, "LDA against r²SCAN+rVV10": {"on_each_member's_sign": {"agree": 2, "disagree": 0}, "on_each_pair's_order": {"agree": 1, "disagree": 0}, "mean_difference": 4.15, "mean_absolute_difference_as_percent_of_the_mean_size": 9.4, "mean_absolute_difference_in_changes_between_members_as_percent_of_their_mean_size": 9.1}}}, {"quantity": "the polarisation that reverses across the cation planes, in μC/cm²", "methods_and_checks": ["DFT, from structures that the learned potential PET-MAD proposed. Each semilocal functional has its own relaxations, and any other method is a single point on those of r²SCAN+rVV10. The nearest checks against measurements follow, for r²SCAN+rVV10. The polarisation by the tetragonal route, against spontaneous ones inferred from Y-doped HfO2 films: 12% off on 3 values (mark 20%). This met our marks. That polarisation, against √3 times the remanent one of (111) HfO2 films with Ce, Y or Zr: 2.1 times as large on 5 values (mark 20%); the changes are 46% off; 2 of 2 go the right way. This missed our marks. A remanent value counts only the part of a film that is polar and switches."], "members": [{"member": "n = 0 (Hf15Zr15Ge2O64)", "r²SCAN+rVV10": 77.2, "r²SCAN": 79.2, "PBEsol": 76.0, "LDA": 75.1}, {"member": "n = 1 (Hf15Zr15Ge2O63)", "r²SCAN+rVV10": 72.6, "r²SCAN": 74.1, "PBEsol": 71.8, "LDA": 71.5}, {"member": "n = 2 (Hf15Zr15Ge2O62)", "r²SCAN+rVV10": 71.9, "r²SCAN": 73.6, "PBEsol": 70.6, "LDA": 70.1}], "agreement": {"margin": 0.3, "all methods": {"on_each_member's_sign": {"agree": 3, "disagree": 0}, "on_each_pair's_order": {"agree": 3, "disagree": 0}}, "r²SCAN against r²SCAN+rVV10": {"on_each_member's_sign": {"agree": 3, "disagree": 0}, "on_each_pair's_order": {"agree": 3, "disagree": 0}, "mean_difference": 1.73, "mean_absolute_difference_as_percent_of_the_mean_size": 2.3, "mean_absolute_difference_in_changes_between_members_as_percent_of_their_mean_size": 9.4}, "PBEsol against r²SCAN+rVV10": {"on_each_member's_sign": {"agree": 3, "disagree": 0}, "on_each_pair's_order": {"agree": 3, "disagree": 0}, "mean_difference": -1.1, "mean_absolute_difference_as_percent_of_the_mean_size": 1.5, "mean_absolute_difference_in_changes_between_members_as_percent_of_their_mean_size": 9.4}, "LDA against r²SCAN+rVV10": {"on_each_member's_sign": {"agree": 3, "disagree": 0}, "on_each_pair's_order": {"agree": 3, "disagree": 0}, "mean_difference": -1.67, "mean_absolute_difference_as_percent_of_the_mean_size": 2.3, "mean_absolute_difference_in_changes_between_members_as_percent_of_their_mean_size": 18.9}}}]}